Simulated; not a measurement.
{"formula": "Pd2Zn", "space_group": "Pnma", "property": "optical response and colour of a metal", "method": {"name": "r²SCAN", "program": "dft", "known_error": "In our tests on 21 metals, its reflectance near 633 nm missed the measured one by 4 percentage points in the median, but by 19 to 28 in copper, TiN and AuAl₂, and in an earlier test by 38 in VN."}, "notes": ["The spectrum is that of independent particles, without local fields or spin–orbit coupling. The free electrons' damping isn't calculated, but taken as 0.1 eV. The transitions between bands are smeared by 0.1 eV, and their lifetimes, which would smooth peaks and dips, are left out.", "A reflectance is a flat surface's at normal incidence, and the colour is that of its mirror reflection in daylight. They and ε are means over polarisations. The film is free-standing and has that mean ε, and the sunlight is AM1.5G. The sphere is far smaller than the wavelength, and a value for a range is a mean over photon energy.", "The lowest plasmon is taken as the first energy at which ε₁ rises through zero with an ε₂ under 2, or under 5 if that zero is sharp."], "caution": "The crystal's structure or ground state is in some doubt; see the notes after the results.", "structure": {"cell": {"a": 5.349, "b": 4.151, "c": 7.742}, "sites": [["Pd", "4c", 0.0403, 0.25, 0.2233], ["Pd", "4c", 0.1717, 0.25, 0.5692], ["Zn", "4c", 0.1849, 0.25, 0.9006]], "relaxed_in": "r²SCAN", "starting_structure": "a calculated one from the Materials Project"}, "values": {"unscreened_plasma_energy_of_free_electrons_eV": 4.63, "least_unscreened_plasma_energy_over_polarisations_eV": 3.85, "polarisation_of_plasmon_and_onset": "along c", "lowest_plasmon_eV": null, "interband_onset_eV": null, "reflectance_percent": {"450 nm": 57, "550 nm": 63, "633 nm": 65, "650 nm": 65}, "permittivity_at_633_nm": {"ε1": -9.8, "ε2": 21}, "interband_ε2": {"0.5 eV": 37, "0.75 eV": 39, "1 eV": 43, "1.25 eV": 43, "1.5 eV": 33, "2 eV": 20, "3 eV": 10, "5 eV": 5.1}, "plasmonic_quality_−ε1/ε2_at_633_nm": 0.47, "colour_CIELAB": {"L*": 83, "a*": 0, "b*": 5, "C*": 5}, "sunlight_absorbed_by_an_opaque_piece_percent": 35, "daylight_through_a_10_nm_film_percent": 24, "width_of_hyperbolic_range_eV": 0.0, "absorption_of_a_small_sphere_in_water_um2_per_um3": {"400 to 700 nm": 18, "700 to 1350 nm": 3.9}, "mean_interband_ε2_from_800_to_2500_nm": 39}, "ground_state": {"method": "r²SCAN", "program": "dft", "energy_above_hull_meV_per_atom": 0, "magnetic_order": "none"}, "notes_on_the_results": {"notes": ["The free electrons' plasma energy is 4.63 eV (5.0 along a, 3.9 along b and 5.0 along c). The plasmon is given for light polarised along c, where the crystal conducts best. That polarisation's ε₁ first rises through zero at 6.42 eV, but with an ε₂ of 3.5 that is too damped to count as a plasmon. With such a loss a zero counts only if its width is under a fifth of its energy, and this one's width is 5.78 eV. That polarisation has no plasmon up to 24 eV.", "Up to 8 eV, the mean ε₂ of the transitions between bands has a local peak of 43 at 1.1 eV. For light polarised along c, the ε₂ of the transitions between bands is already over 1 at 0.3 eV, the lowest energy that is looked at, so no onset is given.", "At 633 nm, depending on the polarisation, it reflects 65% along a, 67% along b and 63% along c, a contrast of 4 points.", "The absorption of a small sphere of it in water has no strong, clear peak between 0.5 and 5 eV, but rises to 81 μm² per μm³ by 5 eV. The sphere's plasmon needs ε₁ near −3.5 and a small ε₂.", "From 0.57 eV to 1.30 eV, ε₁ is negative for one polarisation and positive for another, and that is the widest of several such stretches. But to count as hyperbolic it has to be larger in size than ε₂ in both, and no such range is 0.05 eV wide. Within that stretch it comes nearest at 0.84 eV, where ε is −5.1 + 52i along a, 19 + 44i along b and −17 + 38i along c.", "The remaining notes are on the crystal's structure and ground state.", "Learned potentials relaxed some other structures of this formula and put them higher, and DFT didn't calculate them, so one may still be lower."]}, "run_times": {"this_property": ["r²SCAN single point with independent-particle optics (12 atoms, 336 k-points, 94 empty bands): 95 min on 4 vCPUs (AMD EPYC)."]}}